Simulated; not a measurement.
{"series": "Ions by the loss of OEt from Y(OEt)2X, in the gas", "what_changes": "the ligand X", "about": "These values are gathered from the members' own records, and the series may have further members that aren't given here. A pair of members is compared in the methods that have both. The methods disagree on it if two put it in opposite orders, each by more than any stated margin, and it's otherwise too close to tell if one is within that margin. Signs are counted likewise. A percentage is null where the mean size is within the margin. Agreement between methods doesn't show that they're right.", "quantities": [{"quantity": "the threshold at 0 K of dissociative attachment, with the electron on what is lost, in eV", "methods_and_checks": ["A threshold is the least energy that an electron has to bring for the parts at rest, with no barrier or resonance calculated, and a negative one means that the step gives out energy. Single points in PySCF, in a triple-zeta basis with diffuse functions (quadruple zeta for CCSD(T)), on ωB97X-D3(BJ) structures, with a shared spin–orbit shift and, unless the value is vertical, zero-point energy. A member may never have been made. Each ion has the lowest form that any start reached. Other isomers weren't searched for, and may lie lower. Thresholds of attachment aren't checked against measurements."], "members": [{"member": "e⁻ + YH(OEt)2 → YH(OEt) + OEt⁻ (X = H)", "ωB97M-V": 3.37, "PBE0-D3(BJ)": 3.2, "r²SCAN-D4": 3.16, "B2GP-PLYP-D3(BJ)": 3.33, "CCSD(T)": 3.38}, {"member": "e⁻ + Y(NH2)(OEt)2 → Y(NH2)(OEt) + OEt⁻ (X = NH2, amido)", "ωB97M-V": 3.28, "PBE0-D3(BJ)": 3.09, "r²SCAN-D4": 3.07, "B2GP-PLYP-D3(BJ)": 3.21, "CCSD(T)": 3.25}, {"member": "e⁻ + Y(OH)(OEt)2 → Y(OH)(OEt) + OEt⁻ (X = OH, hydroxo)", "ωB97M-V": 3.2, "PBE0-D3(BJ)": 3.01, "r²SCAN-D4": 2.99, "B2GP-PLYP-D3(BJ)": 3.13, "CCSD(T)": 3.18}, {"member": "e⁻ + Y(OEt)3 → Y(OEt)2 + OEt⁻ (X = OEt, ethoxo)", "ωB97M-V": 3.18, "PBE0-D3(BJ)": 2.98, "r²SCAN-D4": 2.95, "B2GP-PLYP-D3(BJ)": 3.11}], "agreement": {"margin": 0.05, "all methods": {"on_each_member's_sign": {"agree": 4, "disagree": 0}, "on_each_pair's_order": {"agree": 5, "disagree": 0, "too_close_to_tell": 1}}, "PBE0-D3(BJ) against ωB97M-V": {"on_each_member's_sign": {"agree": 4, "disagree": 0}, "on_each_pair's_order": {"agree": 5, "disagree": 0, "too_close_to_tell": 1}, "mean_difference": -0.188, "mean_absolute_difference_as_percent_of_the_mean_size": 5.8, "mean_absolute_difference_in_changes_between_members_as_percent_of_their_mean_size": 13.8}, "r²SCAN-D4 against ωB97M-V": {"on_each_member's_sign": {"agree": 4, "disagree": 0}, "on_each_pair's_order": {"agree": 5, "disagree": 0, "too_close_to_tell": 1}, "mean_difference": -0.215, "mean_absolute_difference_as_percent_of_the_mean_size": 6.6, "mean_absolute_difference_in_changes_between_members_as_percent_of_their_mean_size": 9.2}, "B2GP-PLYP-D3(BJ) against ωB97M-V": {"on_each_member's_sign": {"agree": 4, "disagree": 0}, "on_each_pair's_order": {"agree": 5, "disagree": 0, "too_close_to_tell": 1}, "mean_difference": -0.0625, "mean_absolute_difference_as_percent_of_the_mean_size": 1.9, "mean_absolute_difference_in_changes_between_members_as_percent_of_their_mean_size": 13.8}, "CCSD(T) against ωB97M-V": {"on_each_member's_sign": {"agree": 3, "disagree": 0}, "on_each_pair's_order": {"agree": 3, "disagree": 0}, "mean_difference": -0.0133, "mean_absolute_difference_as_percent_of_the_mean_size": 0.6, "mean_absolute_difference_in_changes_between_members_as_percent_of_their_mean_size": 23.5}}}, {"quantity": "the threshold at 0 K of dissociative ionisation, in eV", "methods_and_checks": ["A threshold is the least energy that an electron has to bring for the parts at rest, with no barrier or resonance calculated, and a negative one means that the step gives out energy. Single points in PySCF, in a triple-zeta basis with diffuse functions (quadruple zeta for CCSD(T)), on ωB97X-D3(BJ) structures, with a shared spin–orbit shift and, unless the value is vertical, zero-point energy. A member may never have been made. Each ion has the lowest form that any start reached. Other isomers weren't searched for, and may lie lower. The check that follows covers only the members that are marked as within it. On 16 measured thresholds of dissociative ionisation (of halomethanes, three hydrides and three carbonyls), ωB97M-V is off by a mean of 0.25 eV (2.1%), which passes the limit of 3% that was set beforehand, as do its trends."], "members": [{"member": "e⁻ + YH(OEt)2 → YH(OEt)⁺ + OEt + 2 e⁻ (X = H)", "note": "OEt keeps 1 imaginary mode, of up to 64i cm⁻¹, which pushing the atoms that way didn't remove.", "ωB97M-V": 10.54, "PBE0-D3(BJ)": 10.34, "r²SCAN-D4": 10.31, "B2GP-PLYP-D3(BJ)": 10.61, "CCSD(T)": 10.73}, {"member": "e⁻ + Y(NH2)(OEt)2 → Y(NH2)(OEt)⁺ + OEt + 2 e⁻ (X = NH2, amido)", "note": "OEt keeps 1 imaginary mode, of up to 64i cm⁻¹, which pushing the atoms that way didn't remove.", "ωB97M-V": 10.18, "PBE0-D3(BJ)": 9.96, "r²SCAN-D4": 9.91, "B2GP-PLYP-D3(BJ)": 10.25, "CCSD(T)": 10.38}, {"member": "e⁻ + Y(OH)(OEt)2 → Y(OH)(OEt)⁺ + OEt + 2 e⁻ (X = OH, hydroxo)", "note": "OEt keeps 1 imaginary mode, of up to 64i cm⁻¹, which pushing the atoms that way didn't remove.", "ωB97M-V": 10.19, "PBE0-D3(BJ)": 9.98, "r²SCAN-D4": 9.94, "B2GP-PLYP-D3(BJ)": 10.26, "CCSD(T)": 10.39}, {"member": "e⁻ + Y(OEt)3 → Y(OEt)2⁺ + OEt + 2 e⁻ (X = OEt, ethoxo)", "note": "OEt keeps 1 imaginary mode, of up to 64i cm⁻¹, which pushing the atoms that way didn't remove.", "ωB97M-V": 10.06, "PBE0-D3(BJ)": 9.84, "r²SCAN-D4": 9.8, "B2GP-PLYP-D3(BJ)": 10.11}], "agreement": {"margin": 0.05, "all methods": {"on_each_member's_sign": {"agree": 4, "disagree": 0}, "on_each_pair's_order": {"agree": 5, "disagree": 0, "too_close_to_tell": 1}}, "PBE0-D3(BJ) against ωB97M-V": {"on_each_member's_sign": {"agree": 4, "disagree": 0}, "on_each_pair's_order": {"agree": 5, "disagree": 0, "too_close_to_tell": 1}, "mean_difference": -0.212, "mean_absolute_difference_as_percent_of_the_mean_size": 2.1, "mean_absolute_difference_in_changes_between_members_as_percent_of_their_mean_size": 4.8}, "r²SCAN-D4 against ωB97M-V": {"on_each_member's_sign": {"agree": 4, "disagree": 0}, "on_each_pair's_order": {"agree": 5, "disagree": 0, "too_close_to_tell": 1}, "mean_difference": -0.252, "mean_absolute_difference_as_percent_of_the_mean_size": 2.5, "mean_absolute_difference_in_changes_between_members_as_percent_of_their_mean_size": 9.0}, "B2GP-PLYP-D3(BJ) against ωB97M-V": {"on_each_member's_sign": {"agree": 4, "disagree": 0}, "on_each_pair's_order": {"agree": 5, "disagree": 0, "too_close_to_tell": 1}, "mean_difference": 0.065, "mean_absolute_difference_as_percent_of_the_mean_size": 0.6, "mean_absolute_difference_in_changes_between_members_as_percent_of_their_mean_size": 4.1}, "CCSD(T) against ωB97M-V": {"on_each_member's_sign": {"agree": 3, "disagree": 0}, "on_each_pair's_order": {"agree": 2, "disagree": 0, "too_close_to_tell": 1}, "mean_difference": 0.197, "mean_absolute_difference_as_percent_of_the_mean_size": 1.9, "mean_absolute_difference_in_changes_between_members_as_percent_of_their_mean_size": 2.8}}}, {"quantity": "the threshold at 0 K of dissociative attachment, with the electron on what remains, in eV", "methods_and_checks": ["A threshold is the least energy that an electron has to bring for the parts at rest, with no barrier or resonance calculated, and a negative one means that the step gives out energy. Single points in PySCF, in a triple-zeta basis with diffuse functions (quadruple zeta for CCSD(T)), on ωB97X-D3(BJ) structures, with a shared spin–orbit shift and, unless the value is vertical, zero-point energy. A member may never have been made. Each ion has the lowest form that any start reached. Other isomers weren't searched for, and may lie lower. Thresholds of attachment aren't checked against measurements."], "members": [{"member": "e⁻ + YH(OEt)2 → YH(OEt)⁻ + OEt (X = H)", "note": "OEt keeps 1 imaginary mode, of up to 64i cm⁻¹, which pushing the atoms that way didn't remove.", "ωB97M-V": 4.14, "PBE0-D3(BJ)": 3.95, "r²SCAN-D4": 3.91, "B2GP-PLYP-D3(BJ)": 4.17, "CCSD(T)": 4.04}, {"member": "e⁻ + Y(NH2)(OEt)2 → Y(NH2)(OEt)⁻ + OEt (X = NH2, amido)", "note": "OEt keeps 1 imaginary mode, of up to 64i cm⁻¹, which pushing the atoms that way didn't remove.", "ωB97M-V": 4.05, "PBE0-D3(BJ)": 3.87, "r²SCAN-D4": 3.96, "B2GP-PLYP-D3(BJ)": 4.07, "CCSD(T)": 3.97}, {"member": "e⁻ + Y(OH)(OEt)2 → Y(OH)(OEt)⁻ + OEt (X = OH, hydroxo)", "note": "OEt keeps 1 imaginary mode, of up to 64i cm⁻¹, which pushing the atoms that way didn't remove.", "ωB97M-V": 3.97, "PBE0-D3(BJ)": 3.8, "r²SCAN-D4": 3.88, "B2GP-PLYP-D3(BJ)": 3.99, "CCSD(T)": 3.9}, {"member": "e⁻ + Y(OEt)3 → Y(OEt)2⁻ + OEt (X = OEt, ethoxo)", "note": "OEt keeps 1 imaginary mode, of up to 64i cm⁻¹, which pushing the atoms that way didn't remove.", "ωB97M-V": 3.92, "PBE0-D3(BJ)": 3.75, "r²SCAN-D4": 3.82, "B2GP-PLYP-D3(BJ)": 3.96}], "agreement": {"margin": 0.05, "all methods": {"on_each_member's_sign": {"agree": 4, "disagree": 0}, "on_each_pair's_order": {"agree": 3, "disagree": 0, "too_close_to_tell": 3}}, "PBE0-D3(BJ) against ωB97M-V": {"on_each_member's_sign": {"agree": 4, "disagree": 0}, "on_each_pair's_order": {"agree": 5, "disagree": 0, "too_close_to_tell": 1}, "mean_difference": -0.177, "mean_absolute_difference_as_percent_of_the_mean_size": 4.4, "mean_absolute_difference_in_changes_between_members_as_percent_of_their_mean_size": 9.5}, "r²SCAN-D4 against ωB97M-V": {"on_each_member's_sign": {"agree": 4, "disagree": 0}, "on_each_pair's_order": {"agree": 3, "disagree": 0, "too_close_to_tell": 3}, "mean_difference": -0.127, "mean_absolute_difference_as_percent_of_the_mean_size": 3.2, "mean_absolute_difference_in_changes_between_members_as_percent_of_their_mean_size": 58.1}, "B2GP-PLYP-D3(BJ) against ωB97M-V": {"on_each_member's_sign": {"agree": 4, "disagree": 0}, "on_each_pair's_order": {"agree": 5, "disagree": 0, "too_close_to_tell": 1}, "mean_difference": 0.0275, "mean_absolute_difference_as_percent_of_the_mean_size": 0.7, "mean_absolute_difference_in_changes_between_members_as_percent_of_their_mean_size": 9.5}, "CCSD(T) against ωB97M-V": {"on_each_member's_sign": {"agree": 3, "disagree": 0}, "on_each_pair's_order": {"agree": 3, "disagree": 0}, "mean_difference": -0.0833, "mean_absolute_difference_as_percent_of_the_mean_size": 2.1, "mean_absolute_difference_in_changes_between_members_as_percent_of_their_mean_size": 17.6}}}]}